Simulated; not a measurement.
{"material": "Nb₃Au on 3C-SiC(110)", "family": "contacts to silicon carbide", "design": {"semiconductor": "3C-SiC", "face": "(110)", "contact": "Nb3Au"}, "name": "Nb₃Au on 3C-SiC(110)", "semiconductor": "3C-SiC", "semiconductor_face": "(110)", "contact": "Nb3Au", "contact_structure": "relaxed from COD 1510254", "contact_space_group": "Pm-3n", "spin": "none, so any magnetic order is left out", "terminating_element": null, "segregated_element": null, "method": "Periodic cells of alternating semiconductor and contact, each with two interfaces and its own orientation of the contact, which takes the strain. The learned potential PET-MAD chose each cell's endings and arrangement. Our DFT code then relaxed all but the semiconductor's middle in r²SCAN (PAW, 480 eV). A barrier joins r²SCAN's Fermi level to the bulk's HSE06 band edges through the electrostatic potential in that middle, with spin–orbit coupling in the valence edge. It and the interface energy are means of the cell's two interfaces. The interface energy is against the bulk semiconductor and the strained contact, whose strain energy is the learned potential's, at the chemical potentials given, which are in the middle of any range that is left free, and against the pure element for any added atoms. That with no reservoir has each cell at the potentials that favour it least, of those that the two crystals allow. A relaxation has settled once its forces are under 0.12 eV/Å and the next step promises under 0.03 eV, or once they are under 0.35 eV/Å and two steps have gained under 0.03 eV.", "check_against_measurements": {"summary": "This method failed its comparison with measurements on such contacts. Against 8 published barriers of cleanly laid or reacted contacts on bare 6H-SiC, it was 0.39 eV off (root mean square), and 0.18 eV too high on average. Seven more, on oxygen-covered 3C-SiC, were 0.71 eV too low. Over all 15, the difference between two contacts was 0.51 eV off, which is worse than the 0.41 eV of predicting none, and had the right sign in only 12 of 23 pairs that differ by 0.2 eV or more. Most compounds, and interface energies, are unchecked. The calculated gaps are 0.11 to 0.14 eV under the measured ones in Hara's thesis (Kyoto University). So these values are this method's, and aren't known to be a real contact's.", "properties": {}}, "notes": ["with one cell, the barrier is that of the arrangement found, and another search could give a different one", "every interface is clean and at 0 K; the search lets the outer 3 to 4 Å of each crystal mix, which for a reactive metal can take up most or all of the contact, as that may be only 11 Å thick", "the search is short and can miss the lowest arrangement, and the barriers have no image lowering or band bending", "the k-mesh is shifted to leave out the zone's centre, so states at a band's very edge aren't sampled; a negative barrier means that the Fermi level lies in the band, and its size is rough", "VASP supplied the band edges' small steps from the k-mesh to the true extrema, and the spin–orbit shift"], "electron_barrier_eV": 0.24, "hole_barrier_eV": 1.98, "hse06_band_gap_eV": 2.22, "interface_energy_J_per_m2": 1.63, "interface_energy_with_no_reservoir_J_per_m2": 1.72, "values_are": "means over the cells", "cells_without_a_result": 0, "barrier_standard_error_eV": 0.27, "barrier_standard_error_is": "from the 0.27 eV by which such a contact's cells usually scatter", "chemical_potentials_against_the_elements_eV": {"Si": -0.36, "C": -0.36, "Nb": -0.09, "Au": -0.26}, "cells": [{"contact_face": "(110)", "contact_strains_percent": [2.2, 2.2], "area_angstrom2": 40.2, "formula": "C41Au6Nb23Si41", "electron_barrier_eV": 0.24, "hole_barrier_eV": 1.98, "interface_energy_J_per_m2": 1.63, "rough_electron_barriers_at_the_semiconductors_upper_and_lower_faces_from_the_field_in_its_middle_eV": [0.43, 0.06], "k_mesh": [6, 4, 1], "largest_force_eV_per_angstrom": 0.046, "relaxation_settled": true, "thickest_mixed_layer_angstrom": 0.0, "contact_atoms": 29, "contact_atoms_over_3.6_angstrom_from_the_semiconductors": 18, "structure_from_the_learned_potential": {"lattice_angstrom": [[3.079, 4.354, 0.0], [-6.157, 4.354, 0.0], [-0.104, -2.14, 34.175]], "species": ["Nb", "Nb", "Au", "Au", "Nb", "Nb", "Nb", "Nb", "Nb", "C", "Si", "Si", "Si", "C", "C", "C", "Si", "C", "Si", "Si", "C", "Si", "C", "Si", "C", "Si", "C", "Si", "C", "Si", "C", "Si", "C", "Si", "C", "Si", "C", "Si", "C", "Si", "C", "Si", "C", "Si", "C", "Si", "C", "Si", "C", "Si", "C", "Si", "C", "Si", "C", "Si", "C", "Si", "C", "Si", "C", "Si", "C", "Si", "C", "Si", "C", "Si", "C", "Si", "Si", "Si", "C", "C", "C", "Si", "C", "C", "C", "Si", "Si", "C", "Si", "Si", "Si", "C", "C", "Si", "C", "Si", "C", "Nb", "Nb", "Nb", "Nb", "Nb", "Nb", "Au", "Au", "Nb", "Nb", "Nb", "Nb", "Nb", "Nb", "Au", "Au", "Nb", "Nb", "Nb", "Nb"], "cartesian_positions_angstrom": [[-1.594, 6.04, -12.812], [-1.388, 2.859, -12.792], [-3.893, 4.474, -12.049], [0.92, 4.416, -11.915], [0.004, 1.867, -10.767], [-3.136, 7.069, -10.763], [-3.087, 2.192, -10.493], [-1.497, 4.373, -10.188], [-4.506, 4.504, -9.406], [-0.113, 3.338, -8.532], [1.507, 2.472, -8.484], [-1.636, 6.376, -8.447], [-1.495, 2.107, -8.438], [-3.02, 7.684, -8.443], [-3.053, 3.213, -8.425], [-4.605, 5.463, -7.02], [-0.022, 4.344, -6.96], [1.527, 5.404, -6.9], [-3.059, 4.334, -6.91], [-0.003, 0.03, -6.916], [-1.548, 5.412, -6.858], [-1.542, 6.532, -5.361], [-3.089, 3.259, -5.381], [-4.612, 6.536, -5.41], [-3.069, 7.625, -5.398], [-1.543, 2.17, -5.378], [-0.002, 3.254, -5.41], [-3.079, 4.354, -3.848], [-1.539, 5.442, -3.848], [-6.157, 4.354, -3.848], [-4.618, 5.442, -3.848], [0.0, 4.354, -3.848], [-1.539, 1.088, -3.848], [-1.539, 6.531, -2.309], [-3.079, 3.265, -2.309], [-4.618, 6.531, -2.309], [-3.079, 7.619, -2.309], [-1.539, 2.177, -2.309], [0.0, 3.265, -2.309], [-3.079, 4.354, -0.77], [-1.539, 5.442, -0.77], [-6.157, 4.354, -0.77], [-4.618, 5.442, -0.77], [0.0, 4.354, -0.77], [-1.539, 1.088, -0.77], [-1.539, 6.531, 0.77], [-3.079, 3.265, 0.77], [-4.618, 6.531, 0.77], [-3.079, 7.619, 0.77], [-1.539, 2.177, 0.77], [0.0, 3.265, 0.77], [-3.079, 4.354, 2.309], [-1.539, 5.442, 2.309], [-6.157, 4.354, 2.309], [-4.618, 5.442, 2.309], [0.0, 4.354, 2.309], [-1.539, 1.088, 2.309], [-1.539, 6.531, 3.848], [-3.079, 3.265, 3.848], [-4.618, 6.531, 3.848], [-3.079, 7.619, 3.848], [-1.539, 2.177, 3.848], [0.0, 3.265, 3.848], [-3.079, 4.353, 5.393], [-1.539, 5.439, 5.391], [-6.156, 4.355, 5.379], [-4.618, 5.442, 5.387], [-0.001, 4.349, 5.396], [-1.541, 1.087, 5.39], [1.542, 2.179, 6.921], [-1.543, 2.174, 6.926], [-1.539, 6.525, 6.927], [-3.075, 7.618, 6.915], [-0.003, 3.262, 6.945], [-3.079, 3.261, 6.946], [0.0, 0.019, 8.427], [-4.603, 5.428, 8.456], [1.524, 5.423, 8.461], [-1.54, 5.435, 8.48], [-3.081, 4.34, 8.492], [-0.003, 4.328, 8.523], [-3.086, 7.661, 9.95], [-4.58, 6.532, 9.973], [-1.529, 2.165, 9.969], [-1.585, 6.567, 9.98], [0.011, 3.201, 10.004], [-3.038, 3.277, 10.086], [3.016, 4.336, 11.532], [-4.54, 5.566, 11.602], [-2.702, 4.543, 11.619], [-1.433, 1.248, 11.621], [0.032, 2.83, 12.181], [-0.36, 6.224, 12.198], [-3.182, 6.687, 13.354], [-4.612, 4.433, 13.509], [1.494, 5.018, 13.84], [-1.603, 3.995, 13.997], [-0.754, 6.581, 15.041], [0.644, 2.335, 15.039], [-3.06, 5.047, 15.935], [-3.194, 8.284, 15.916], [-0.028, 4.454, 16.84], [-1.606, 2.301, 16.804], [-1.61, 7.228, 17.743], [-4.676, 6.108, 17.757], [2.262, 4.476, 18.637], [-2.361, 4.494, 18.64], [-0.075, 2.872, 19.55], [-0.015, 6.082, 19.474], [-3.162, 6.678, 20.476], [-4.679, 4.49, 20.43]]}, "structure_relaxed_in_r2scan": {"lattice_angstrom": [[3.079, 4.354, 0.0], [-6.157, 4.354, 0.0], [-0.123, -2.138, 34.174]], "species": ["Nb", "Nb", "Au", "Au", "Nb", "Nb", "Nb", "Nb", "Nb", "C", "Si", "Si", "Si", "C", "C", "C", "Si", "C", "Si", "Si", "C", "Si", "C", "Si", "C", "Si", "C", "Si", "C", "Si", "C", "Si", "C", "Si", "C", "Si", "C", "Si", "C", "Si", "C", "Si", "C", "Si", "C", "Si", "C", "Si", "C", "Si", "C", "Si", "C", "Si", "C", "Si", "C", "Si", "C", "Si", "C", "Si", "C", "Si", "C", "Si", "C", "Si", "C", "Si", "Si", "Si", "C", "C", "C", "Si", "C", "C", "C", "Si", "Si", "C", "Si", "Si", "Si", "C", "C", "Si", "C", "Si", "C", "Nb", "Nb", "Nb", "Nb", "Nb", "Nb", "Au", "Au", "Nb", "Nb", "Nb", "Nb", "Nb", "Nb", "Au", "Au", "Nb", "Nb", "Nb", "Nb"], "cartesian_positions_angstrom": [[-1.568, 6.0, -12.818], [-1.385, 2.838, -12.808], [-3.899, 4.458, -12.065], [0.936, 4.409, -11.939], [-0.026, 1.862, -10.679], [-3.074, 7.062, -10.712], [-3.06, 2.228, -10.47], [-1.481, 4.367, -10.252], [-4.498, 4.492, -9.383], [-0.109, 3.349, -8.533], [1.499, 2.459, -8.494], [-1.632, 6.343, -8.475], [-1.484, 2.103, -8.424], [-3.025, 7.669, -8.446], [-3.039, 3.221, -8.425], [-4.604, 5.468, -7.011], [-0.023, 4.348, -6.962], [1.529, 5.406, -6.893], [-3.054, 4.334, -6.91], [0.0, 0.024, -6.924], [-1.548, 5.42, -6.859], [-1.544, 6.536, -5.367], [-3.087, 3.26, -5.378], [-4.611, 6.536, -5.411], [-3.071, 7.628, -5.393], [-1.539, 2.172, -5.381], [0.002, 3.257, -5.406], [-3.079, 4.354, -3.848], [-1.539, 5.442, -3.848], [-6.157, 4.354, -3.848], [-4.618, 5.442, -3.848], [0.0, 4.354, -3.848], [-1.539, 1.088, -3.848], [-1.539, 6.531, -2.309], [-3.079, 3.265, -2.309], [-4.618, 6.531, -2.309], [-3.079, 7.619, -2.309], [-1.539, 2.177, -2.309], [0.0, 3.265, -2.309], [-3.079, 4.354, -0.77], [-1.539, 5.442, -0.77], [-6.157, 4.354, -0.77], [-4.618, 5.442, -0.77], [0.0, 4.354, -0.77], [-1.539, 1.088, -0.77], [-1.539, 6.531, 0.77], [-3.079, 3.265, 0.77], [-4.618, 6.531, 0.77], [-3.079, 7.619, 0.77], [-1.539, 2.177, 0.77], [0.0, 3.265, 0.77], [-3.079, 4.354, 2.309], [-1.539, 5.442, 2.309], [-6.157, 4.354, 2.309], [-4.618, 5.442, 2.309], [0.0, 4.354, 2.309], [-1.539, 1.088, 2.309], [-1.539, 6.531, 3.848], [-3.079, 3.265, 3.848], [-4.618, 6.531, 3.848], [-3.079, 7.619, 3.848], [-1.539, 2.177, 3.848], [0.0, 3.265, 3.848], [-3.08, 4.354, 5.394], [-1.539, 5.44, 5.388], [-6.156, 4.358, 5.379], [-4.617, 5.445, 5.384], [0.0, 4.35, 5.399], [-1.541, 1.089, 5.388], [1.543, 2.185, 6.921], [-1.542, 2.178, 6.929], [-1.54, 6.529, 6.925], [-3.075, 7.625, 6.91], [-0.004, 3.266, 6.946], [-3.078, 3.263, 6.943], [-0.001, 0.029, 8.426], [-4.599, 5.432, 8.447], [1.522, 5.434, 8.462], [-1.54, 5.443, 8.474], [-3.078, 4.349, 8.486], [-0.004, 4.335, 8.53], [-3.091, 7.67, 9.938], [-4.591, 6.541, 9.966], [-1.517, 2.172, 9.98], [-1.588, 6.579, 9.976], [0.016, 3.199, 9.997], [-3.043, 3.29, 10.088], [3.036, 4.313, 11.539], [-4.523, 5.558, 11.574], [-2.745, 4.542, 11.607], [-1.441, 1.205, 11.605], [0.029, 2.765, 12.23], [-0.345, 6.204, 12.177], [-3.205, 6.673, 13.377], [-4.626, 4.437, 13.514], [1.463, 5.003, 13.843], [-1.616, 4.022, 13.947], [-0.761, 6.572, 15.044], [0.61, 2.338, 15.075], [-3.09, 5.039, 15.923], [-3.193, 8.276, 15.89], [-0.026, 4.458, 16.819], [-1.628, 2.33, 16.822], [-1.617, 7.245, 17.774], [-4.637, 6.115, 17.795], [2.274, 4.526, 18.624], [-2.352, 4.514, 18.642], [-0.048, 2.928, 19.498], [-0.011, 6.117, 19.452], [-3.147, 6.674, 20.451], [-4.677, 4.503, 20.443]]}}], "notes_on_the_results": {"notes": ["the search could add or remove atoms at the chemical potentials given, as if from a reservoir, and the interface energy includes what that gained; had the two crystals been their only source, with pure elements left over, the same cells would give 1.72 J/m², or less if those elements reacted in turn"]}, "run_times": ["structure search with the learned potential PET-MAD (111 atoms): 516 s on 16 vCPUs (AMD EPYC).", "r²SCAN relaxation in our DFT code (111 atoms): 146 s on 16 vCPUs (AMD EPYC).", "r²SCAN single point in our DFT code (111 atoms): 422 s on 16 vCPUs (AMD EPYC)."]}